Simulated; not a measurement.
{"formula": "Ni4AlGe3", "space_group": "Cm", "property": "electric field gradients and quadrupole couplings", "method": {"name": "r²SCAN", "program": "our DFT code", "known_error": "In our tests on 74 crystals, 83 quadrupole couplings of various elements lay typically 10% from the measured ones, and within 25% four times in five, though small ones can be far off."}, "notes": ["The gradients are for atoms at rest. Vzz is the tensor's principal value of largest size. A coupling is the size of eQVzz/h, for the isotope's tabulated quadrupole moment Q (Stone, IAEA, INDC(NDS)-0833, 2021). A site's number counts its element's sites in the structure's order.", "The gradient at Ni1, Ni2, Ni3 and Ni4 is less sure than the known error says. In our repeats of gradients over 0.3 × 10²¹ V/m² that passed our other checks, our DFT code's and VASP's sizes differed by over a quarter at 17 of 48 sites of Ni and 12 of 44 of Ir, against 4% of all others."], "caution": "Some of these results are doubtful; see the notes after them.", "structure": {"cell": {"a": 11.551, "b": 3.847, "c": 4.839, "beta": 102.06}, "sites": [["Ni", "2a", 0, 0, 0], ["Ni", "2a", 0.0015, 0, 0.5015], ["Ni", "2a", 0.2052, 0, 0.3347], ["Ni", "2a", 0.7913, 0, 0.6722], ["Al", "2a", 0.4224, 0, 0.6981], ["Ge", "2a", 0.1858, 0, 0.8296], ["Ge", "2a", 0.5668, 0, 0.2904], ["Ge", "2a", 0.8147, 0, 0.1807]], "relaxed_in": "r²SCAN", "starting_structure": "a calculated one, made by putting other elements into a structure from the Materials Project or the Crystallography Open Database and relaxing it with the learned potential PET-OMat"}, "values": {"sites": {"Ni1": {"Vzz_1e21_V_per_m2": -4.75, "asymmetry": 0.67, "isotope": "61Ni", "quadrupole_coupling_size_MHz": 18.6, "highest_NQR_line_MHz": 9.97}, "Ni2": {"Vzz_1e21_V_per_m2": -4.51, "asymmetry": 0.52, "isotope": "61Ni", "quadrupole_coupling_size_MHz": 17.7, "highest_NQR_line_MHz": 9.21}, "Ni3": {"Vzz_1e21_V_per_m2": -2.65, "asymmetry": 0.44, "isotope": "61Ni", "quadrupole_coupling_size_MHz": 10.4, "highest_NQR_line_MHz": 5.36}, "Ni4": {"Vzz_1e21_V_per_m2": 4.11, "asymmetry": 0.56, "isotope": "61Ni", "quadrupole_coupling_size_MHz": 16.1, "highest_NQR_line_MHz": 8.45}, "Al": {"Vzz_1e21_V_per_m2": -3.96, "asymmetry": 0.34, "Vzz_axis": "along b", "isotope": "27Al", "quadrupole_coupling_size_MHz": 14.0, "highest_NQR_line_MHz": 4.12}, "Ge1": {"Vzz_1e21_V_per_m2": -7.79, "asymmetry": 1.0, "isotope": "73Ge", "quadrupole_coupling_size_MHz": 36.9, "highest_NQR_line_MHz": 5.63}, "Ge2": {"Vzz_1e21_V_per_m2": -12.5, "asymmetry": 0.57, "isotope": "73Ge", "quadrupole_coupling_size_MHz": 59.2, "highest_NQR_line_MHz": 9.6}, "Ge3": {"Vzz_1e21_V_per_m2": 6.98, "asymmetry": 0.96, "isotope": "73Ge", "quadrupole_coupling_size_MHz": 33.1, "highest_NQR_line_MHz": 5.08}}}, "ground_state": {"method": "r²SCAN", "program": "our DFT code", "energy_above_hull_meV_per_atom": 51, "magnetic_order": "none"}, "notes_on_the_results": {"notes": ["By Löwdin's projections, Al's p orbital along the axis of Vzz holds 0.92 electrons, and the two across it 0.68 each on average. These counts move charge from anions to cations, so they compare only between sites with like neighbours, and to about 0.03 electron. In our tests such counts followed large changes of a gradient, but not always those of about 10%.", "At Ni1, Ni2, Ni3, Ni4, Ge1, Ge2 and Ge3, a coarser mesh of k-points may change the gradient by up to a quarter, or by 0.04 × 10²¹ V/m² where it is small.", "Where the asymmetry is near 1, Vzz's sign and axis say little."]}, "run_times": {"this_property": ["Our DFT code, r²SCAN single point with electric field gradients, 2 runs (8 atoms): 49 s (1,920 k-points) and 97 s (3,888 k-points) on 16 vCPUs (AMD EPYC).", "Our DFT code, r²SCAN single point (8 atoms, 972 k-points): 38 s on 16 vCPUs (AMD EPYC).", "Together these used 49 vCPU-minutes."]}}